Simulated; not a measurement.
{"material": "amorphous SiO₂/largely crystalline HfO₂ with an oxide layer of 75% Be and 25% In", "family": "dipole layers between amorphous silica and largely crystalline hafnia", "design": {"dopant": "In", "codopant": "Be", "share": 75}, "added_cations_1e14_per_cm2": {"Be": 5.44, "In": 1.81}, "method": "Learned potentials made this structure. NEP89 quenched the two films, and PET-MAD relaxed them, and then, with every mass set to 25 u, melted the middle of the stack at 5000 K, held it at 3200 K for 4.5 ps, cooled it to 1400 K in 9 ps and then to 100 K, and relaxed it. r²SCAN at 500 eV (PAW, Γ point, dipole correction) then relaxed it for up to 12 steps, towards 0.12 eV/Å. Atoms tagged 0 stayed where the potentials put them, and those tagged 2 moved as one body. The undoped stacks' and crystalline oxides' values were calculated beforehand in the DFT code, with the same PAW files. A threshold shift is the vacuum step of a blank, which is the same stack with a layer of HfO₂, less this stack's.", "check_against_measurements": "This method missed its check: for six elements, differences between mean shifts were 0.32 V off, where 0.25 was allowed and predicting no change gives 0.44. That supports a large change's direction, and not its size. The other quantities are unchecked. No measured shift was compared for Be. No measured shift was compared for In.", "limits": "There is no silicon channel, gate metal or fixed charge, and the layer was put at the interface by hand. The potentials have no explicit long-range electrostatics. PET-MAD's energies favour large dipoles more than r²SCAN's do, so it probably exaggerates differences between layers. The slab's free faces can set its gap. The melt's height is fixed by an assumed volume for each oxide, which the added thickness mostly repeats.", "note": "This is one small glass. Its step scatters from glass to glass by 0.6 to 1.2 V, depending on the layer, so only the mean of many is a prediction. A state's shares are as the DFT code divides it among the atoms, and another division would give other shares.", "zero_of_the_shifts": "The blank only adds HfO₂ to HfO₂, which should shift nothing, yet its vacuum step lies 0.26 ± 0.05 V from that of the stack with no layer, for an unknown cause. So the zero of these shifts is unsure by about that much, and those from the blank were mostly more negative than the measured ones.", "threshold_shift_of_all_cells_V": {"mean": 0.143, "standard_error": 0.076, "cells": 128, "mean_from_the_stack_with_no_layer": 0.407}, "r2SCAN": {"vacuum_step_hafnia_less_silica_eV": -2.084, "slab_gap_eV": 3.912, "highest_filled_state_shares": {"O": 0.93, "Si": 0.0, "Hf": 0.03, "Be": 0.03, "In": 0.01}, "lowest_empty_state_shares": {"O": 0.39, "Si": 0.0, "Hf": 0.61, "Be": 0.0, "In": 0.0}, "threshold_shift_V": 0.492, "largest_force_left_eV_per_angstrom": 0.075, "dopants": {"Be": {"effective_coordination_number": 3.08, "oxygen_bond_angstrom": 1.575, "share_of_its_oxygens_on_Si": 0.31, "share_of_its_oxygens_on_Hf": 0.75}, "In": {"effective_coordination_number": 4.64, "oxygen_bond_angstrom": 2.113, "share_of_its_oxygens_on_Si": 0.3, "share_of_its_oxygens_on_Hf": 0.6}}, "Si_O_Si_bridges": 43, "oxygens_on_one_Si": 10, "O_O_bonds": 0}, "structure_from_the_learned_potentials": {"cell_angstrom": [10.5, 10.5, 28.0], "elements": "O O O Si O Si O Si O O O Si Si O Si O Si O O Si O O O Si Si O O O Si Si O Si O Si O Si O Si O Si O O Si O Si O O O O Si O O O O O O O O O O Si O Si O Si O O O O O Si O O O O O Hf O Hf Hf Hf Hf O O O O Hf O O Hf O O Hf O O Hf O O Hf O O O Hf O O O O Hf O Hf Hf O O O Hf O Hf O Hf O Hf O O Hf O O O O O O O O O O Hf Hf O Hf O Hf O O Hf O O O Be Be O O Be Be In O Be In Be O O O O", "tags": "00010110010111000001011011011100011010101001101101001010110000110101000111112111221121212222221222112111212122122211121211122221211211212212211211111111111111111", "positions_angstrom": [[5.747, 2.725, 7.639], [1.735, 3.892, 5.67], [0.318, 4.396, 7.817], [6.43, 2.869, 9.098], [6.294, 5.914, 7.499], [4.633, 2.337, 11.577], [1.67, 4.028, 10.061], [0.259, 4.372, 6.19], [9.318, 0.576, 5.409], [8.574, 5.437, 15.542], [5.131, 6.697, 5.403], [0.055, 8.132, 11.738], [0.72, 5.032, 9.242], [7.263, 10.328, 17.444], [8.843, 1.992, 6.069], [10.344, 5.91, 5.786], [7.461, 5.685, 8.601], [9.013, 8.357, 6.049], [1.593, 8.544, 7.773], [8.712, 5.83, 11.091], [6.5, 4.325, 5.448], [2.378, 4.785, 12.606], [9.991, 9.294, 12.686], [5.953, 2.95, 6.05], [1.565, 7.978, 9.281], [8.554, 4.663, 12.195], [3.918, 0.04, 8.636], [9.915, 5.356, 10.138], [9.329, 3.265, 12.627], [4.214, 8.965, 9.025], [9.634, 3.344, 5.579], [9.035, 6.769, 6.251], [1.346, 0.962, 8.441], [1.861, 3.573, 11.608], [6.073, 8.84, 12.647], [6.416, 5.857, 5.87], [0.32, 8.523, 10.166], [2.049, 9.017, 6.29], [7.268, 1.566, 9.537], [10.226, 0.905, 8.472], [7.446, 6.256, 10.13], [4.352, 7.884, 7.742], [3.193, 3.701, 6.398], [1.534, 6.391, 9.045], [9.905, 6.41, 15.252], [0.735, 9.336, 5.433], [2.982, 8.426, 9.928], [9.401, 5.507, 18.834], [9.304, 1.963, 7.638], [5.977, 9.858, 11.387], [8.743, 6.346, 7.823], [9.842, 10.011, 7.745], [2.984, 2.393, 11.546], [4.4, 3.028, 5.485], [9.086, 7.229, 11.853], [3.531, 5.275, 6.88], [5.256, 3.022, 10.207], [5.15, 0.76, 11.655], [7.236, 1.981, 5.734], [2.794, 10.474, 6.398], [9.833, 9.723, 6.145], [7.792, 6.409, 5.295], [8.293, 1.064, 10.687], [7.598, 10.2, 11.255], [3.943, 6.858, 6.506], [9.745, 0.885, 10.008], [7.516, 4.09, 8.918], [1.285, 7.214, 12.136], [2.828, 7.73, 5.692], [3.059, 2.506, 7.521], [2.815, 0.906, 7.75], [5.494, 9.093, 10.02], [7.534, 7.853, 17.076], [3.867, 2.497, 16.855], [0.54, 3.222, 17.087], [9.421, 7.981, 15.143], [0.498, 5.546, 22.274], [9.266, 3.05, 14.207], [9.222, 4.286, 17.283], [0.397, 1.52, 18.368], [2.249, 8.21, 21.17], [7.497, 5.547, 22.274], [9.376, 0.163, 18.922], [0.585, 8.619, 17.418], [7.498, 6.799, 20.691], [5.798, 2.3, 18.812], [9.247, 8.21, 21.172], [5.724, 7.577, 18.984], [7.496, 4.075, 20.887], [5.744, 2.959, 21.176], [0.496, 9.325, 20.887], [9.246, 4.399, 22.702], [7.499, 0.294, 22.28], [7.495, 1.548, 20.699], [0.124, 6.007, 16.69], [0.497, 0.293, 22.281], [5.752, 9.647, 22.702], [2.247, 4.396, 22.704], [2.508, 4.027, 17.19], [6.988, 7.113, 14.172], [7.5, 9.328, 20.883], [4.128, 7.425, 16.826], [7.706, 1.397, 18.609], [0.317, 5.853, 14.096], [5.742, 1.591, 22.653], [4.637, 10.131, 18.13], [2.246, 6.839, 22.642], [0.494, 6.87, 18.528], [5.747, 6.842, 22.644], [3.996, 5.546, 22.272], [7.588, 6.598, 18.625], [3.994, 4.073, 20.884], [9.245, 9.645, 22.705], [9.249, 1.589, 22.653], [3.909, 6.502, 18.599], [9.198, 8.001, 19.021], [8.228, 8.635, 13.492], [2.245, 1.586, 22.655], [9.145, 9.331, 17.286], [5.745, 4.401, 22.698], [3.848, 1.346, 18.544], [7.705, 10.292, 14.437], [5.458, 9.321, 15.181], [2.245, 2.956, 21.179], [0.497, 6.798, 20.689], [3.998, 6.799, 20.689], [2.25, 9.644, 22.7], [4.345, 6.914, 14.165], [9.25, 6.84, 22.646], [3.063, 5.151, 15.599], [2.241, 2.703, 19.004], [0.497, 1.546, 20.697], [4.458, 4.737, 17.91], [2.011, 0.243, 18.287], [9.245, 2.958, 21.178], [5.697, 8.873, 17.089], [3.994, 1.547, 20.697], [5.75, 8.21, 21.17], [9.887, 0.645, 16.57], [3.999, 0.294, 22.28], [4.002, 9.326, 20.886], [9.268, 2.775, 19.026], [5.857, 3.406, 16.72], [0.497, 4.073, 20.887], [5.084, 3.232, 12.829], [7.894, 2.687, 16.954], [1.796, 9.236, 18.152], [5.553, 7.962, 13.972], [0.374, 3.169, 12.12], [7.146, 4.874, 17.768], [6.204, 0.192, 14.951], [3.761, 6.595, 15.548], [4.287, 4.838, 13.758], [8.447, 2.095, 11.907], [1.359, 5.995, 13.014], [8.458, 1.541, 15.216], [7.136, 5.772, 14.942], [6.184, 1.66, 15.468], [2.324, 8.038, 19.048], [5.988, 4.716, 15.216], [2.073, 5.536, 18.49]]}, "structure_after_r2SCAN": {"cell_angstrom": [10.5, 10.5, 28.0], "elements": "O O O Si O Si O Si O O O Si Si O Si O Si O O Si O O O Si Si O O O Si Si O Si O Si O Si O Si O Si O O Si O Si O O O O Si O O O O O O O O O O Si O Si O Si O O O O O Si O O O O O Hf O Hf Hf Hf Hf O O O O Hf O O Hf O O Hf O O Hf O O Hf O O O Hf O O O O Hf O Hf Hf O O O Hf O Hf O Hf O Hf O O Hf O O O O O O O O O O Hf Hf O Hf O Hf O O Hf O O O Be Be O O Be Be In O Be In Be O O O O", "tags": "00010110010111000001011011011100011010101001101101001010110000110101000111112111221121212222221222112111212122122211121211122221211211212212211211111111111111111", "positions_angstrom": [[5.747, 2.725, 7.639], [1.735, 3.892, 5.67], [0.318, 4.396, 7.817], [6.434, 2.871, 9.092], [6.294, 5.914, 7.499], [4.634, 2.287, 11.521], [1.699, 3.969, 9.998], [0.259, 4.372, 6.19], [9.318, 0.576, 5.409], [8.583, 5.417, 15.386], [5.131, 6.697, 5.403], [0.106, 8.142, 11.699], [0.766, 5.02, 9.222], [7.295, 10.25, 17.266], [8.843, 1.992, 6.069], [10.344, 5.91, 5.786], [7.461, 5.685, 8.601], [9.013, 8.357, 6.049], [1.593, 8.544, 7.773], [8.757, 5.811, 11.059], [6.5, 4.325, 5.448], [2.412, 4.772, 12.487], [10.003, 9.32, 12.598], [5.953, 2.95, 6.05], [1.604, 7.959, 9.268], [8.558, 4.624, 12.133], [3.918, 0.04, 8.636], [9.971, 5.35, 10.126], [9.369, 3.261, 12.6], [4.225, 8.967, 9.0], [9.634, 3.344, 5.579], [9.035, 6.769, 6.251], [1.346, 0.962, 8.441], [1.885, 3.527, 11.542], [6.082, 8.797, 12.532], [6.416, 5.857, 5.87], [0.337, 8.497, 10.12], [2.049, 9.017, 6.29], [7.278, 1.582, 9.56], [10.226, 0.905, 8.472], [7.474, 6.251, 10.132], [4.352, 7.884, 7.742], [3.193, 3.701, 6.398], [1.605, 6.369, 9.045], [9.924, 6.353, 15.061], [0.735, 9.336, 5.433], [3.01, 8.427, 9.924], [9.453, 5.436, 18.596], [9.304, 1.963, 7.638], [5.999, 9.837, 11.301], [8.743, 6.346, 7.823], [9.842, 10.011, 7.745], [2.988, 2.332, 11.507], [4.4, 3.028, 5.485], [9.152, 7.204, 11.822], [3.531, 5.275, 6.88], [5.231, 3.014, 10.167], [5.164, 0.721, 11.578], [7.236, 1.981, 5.734], [2.794, 10.474, 6.398], [9.833, 9.723, 6.145], [7.792, 6.409, 5.295], [8.314, 1.06, 10.689], [7.625, 10.173, 11.214], [3.943, 6.858, 6.506], [9.761, 0.891, 10.01], [7.516, 4.09, 8.918], [1.356, 7.261, 12.114], [2.828, 7.73, 5.692], [3.059, 2.506, 7.521], [2.815, 0.906, 7.75], [5.549, 9.08, 9.931], [7.566, 7.776, 16.879], [3.888, 2.438, 16.659], [0.576, 3.146, 16.895], [9.459, 7.928, 14.973], [0.547, 5.43, 22.069], [9.325, 3.068, 14.186], [9.264, 4.202, 17.061], [0.435, 1.432, 18.163], [2.298, 8.094, 20.964], [7.545, 5.431, 22.069], [9.419, 0.088, 18.727], [0.626, 8.558, 17.228], [7.547, 6.683, 20.486], [5.838, 2.226, 18.624], [9.296, 8.094, 20.967], [5.77, 7.494, 18.793], [7.544, 3.959, 20.682], [5.793, 2.843, 20.971], [0.545, 9.209, 20.682], [9.294, 4.283, 22.496], [7.547, 0.178, 22.075], [7.544, 1.432, 20.494], [0.188, 5.948, 16.471], [0.546, 0.177, 22.076], [5.8, 9.531, 22.497], [2.296, 4.28, 22.499], [2.526, 3.962, 16.977], [7.003, 7.08, 14.03], [7.548, 9.212, 20.678], [4.178, 7.358, 16.643], [7.747, 1.323, 18.406], [0.28, 5.754, 13.88], [5.791, 1.475, 22.448], [4.675, 10.059, 17.972], [2.294, 6.723, 22.437], [0.54, 6.794, 18.309], [5.796, 6.726, 22.439], [4.044, 5.43, 22.067], [7.637, 6.516, 18.418], [4.042, 3.957, 20.679], [9.294, 9.529, 22.5], [9.297, 1.473, 22.448], [3.946, 6.42, 18.401], [9.239, 7.919, 18.818], [8.228, 8.609, 13.341], [2.293, 1.47, 22.45], [9.182, 9.251, 17.08], [5.793, 4.285, 22.493], [3.88, 1.28, 18.338], [7.706, 10.246, 14.314], [5.464, 9.274, 15.038], [2.294, 2.84, 20.974], [0.545, 6.682, 20.484], [4.046, 6.683, 20.484], [2.298, 9.528, 22.495], [4.359, 6.883, 13.985], [9.298, 6.724, 22.441], [3.086, 5.121, 15.42], [2.277, 2.625, 18.81], [0.546, 1.43, 20.492], [4.482, 4.658, 17.725], [2.054, 0.166, 18.083], [9.294, 2.842, 20.973], [5.732, 8.807, 16.929], [4.043, 1.431, 20.492], [5.798, 8.094, 20.965], [9.909, 0.577, 16.384], [4.048, 0.178, 22.075], [4.05, 9.21, 20.681], [9.313, 2.694, 18.826], [5.877, 3.352, 16.546], [0.546, 3.957, 20.682], [5.111, 3.158, 12.775], [7.924, 2.62, 16.767], [1.845, 9.163, 17.948], [5.57, 7.92, 13.832], [0.397, 3.141, 12.067], [7.181, 4.789, 17.598], [6.208, 0.144, 14.819], [3.784, 6.56, 15.366], [4.335, 4.814, 13.602], [8.482, 2.045, 11.949], [1.404, 5.974, 12.896], [8.476, 1.481, 15.045], [7.152, 5.744, 14.793], [6.191, 1.607, 15.32], [2.371, 7.965, 18.843], [6.015, 4.69, 15.063], [2.113, 5.466, 18.281]]}, "run_times": ["melt and quench of 2 cells with the learned potential PET-MAD, 64 runs (161 atoms): 4,097 to 6,039 s each on 4 vCPUs (AMD EPYC).", "r²SCAN relaxation, 128 runs (161 atoms): 120 to 942 s each on 16 vCPUs (AMD EPYC, Intel Xeon).", "HSE06 single point, 4 runs (161 atoms): 430 to 622 s each on 16 vCPUs (AMD EPYC)."]}